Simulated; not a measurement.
{"formula": "MgIrPt2", "space_group": "Cmmm", "property": "electric field gradients and quadrupole couplings", "method": {"name": "r²SCAN", "program": "dft", "known_error": "These runs use's own PAW data, which differ from the ground state's."}, "notes": ["The gradients are for atoms at rest. Vzz is the tensor's principal value of largest size. A coupling is the size of eQVzz/h, for the isotope's tabulated quadrupole moment Q (Stone, IAEA, INDC(NDS)-0833, 2021).", "Spin–orbit coupling is left out, which can move the gradients at and beside Ir and Pt. In our tests it moved some heavy elements' by next to nothing, and Bi's in Bi₂Se₃ by over half.", "We haven't compared a gradient at Pt with measurement, so the known error doesn't cover it."], "caution": "Some of these results are doubtful; see the notes after them.", "values": {"sites": {"Mg": {"Vzz_1e21_V_per_m2": 1.14, "asymmetry": 0.19, "isotope": "25Mg", "quadrupole_coupling_size_MHz": 5.5, "highest_NQR_line_MHz": 1.64}, "Ir": {"Vzz_1e21_V_per_m2": 11.3, "asymmetry": 0.16, "Vzz_axis": "along c (towards a neighbouring Ir)", "isotope": "191Ir", "quadrupole_coupling_size_MHz": 224, "highest_NQR_line_MHz": 112}, "Pt": {"Vzz_1e21_V_per_m2": 10.6, "asymmetry": 0.59}}}, "structure": {"cell": {"a": 5.588, "b": 7.676, "c": 2.779}, "sites": [["Mg", "2a", 0, 0, 0], ["Ir", "2b", 0.5, 0, 0], ["Pt", "4f", 0.25, 0.25, 0.5]], "relaxed_in": "r²SCAN", "starting_structure": "a calculated one from the Alexandria database"}, "ground_state": {"method": "r²SCAN", "program": "dft", "energy_above_hull_meV_per_atom": 71, "magnetic_order": "none"}, "notes_on_the_results": {"notes": ["By Löwdin's projections in the DFT code, Ir's d orbitals hold 8.05 electrons, and dxy + dx²−y² − (dxz + dyz)/2 − dz² is +0.28, with z along the axis of Vzz. These counts move charge from anions to cations, so they compare only between sites with like neighbours, and to about 0.03 electron. A positive imbalance makes Vzz more positive, but uneven p orbitals, which aren't counted, often outweigh it.", "The gradient at Pt is what is left of large parts that cancel.", "The gradient at Ir is less sure than the known error says.", "At Mg and Pt, a coarser mesh of k-points may change the gradient by up to a quarter, or by 0.04 × 10²¹ V/m² where it is small."]}, "run_times": {"this_property": ["r²SCAN single point with electric field gradients (4 atoms, 16,000 k-points): 2.6 min on 4 vCPUs (Intel Xeon).", "r²SCAN single point with electric field gradients on a coarser k-mesh as a check (4 atoms, 6,750 k-points): 1.9 min on 4 vCPUs (Intel Xeon).", "r²SCAN single point (4 atoms, 3,456 k-points): 25 s on 4 vCPUs (AMD EPYC).", "Together these used 20 vCPU-minutes."]}}